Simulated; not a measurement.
{"formula": "Y2IrAuAl4", "space_group": "Amm2", "property": "optical response and colour of a metal", "method": {"name": "r²SCAN", "program": "dft", "known_error": "In our tests on 21 metals, its reflectance near 633 nm missed the measured one by 4 percentage points in the median, but by 19 to 28 in copper, TiN and AuAl₂, and in an earlier test by 38 in VN."}, "notes": ["The spectrum is that of independent particles, without local fields or spin–orbit coupling. The free electrons' damping isn't calculated, but taken as 0.1 eV. The transitions between bands are smeared by 0.1 eV, and their lifetimes, which would smooth peaks and dips, are left out.", "A reflectance is a flat surface's at normal incidence, and the colour is that of its mirror reflection in daylight. They and ε are means over polarisations. The film is free-standing and has that mean ε, and the sunlight is AM1.5G. The sphere is far smaller than the wavelength, and a value for a range is a mean over photon energy.", "The lowest plasmon is taken as the first energy at which ε₁ rises through zero with an ε₂ under 2, or under 5 if that zero is sharp. The strongest peak of energy loss can lie far higher. Over 8 eV ε₁ often grazes zero, so the plasmon can be many eV wide, and another zero could have counted. Its energy hasn't been tested against measurement."], "values": {"unscreened_plasma_energy_of_free_electrons_eV": 3.74, "least_unscreened_plasma_energy_over_polarisations_eV": 2.55, "polarisation_of_plasmon_and_onset": "along b", "lowest_plasmon_eV": 15.29, "interband_onset_eV": null, "reflectance_percent": {"450 nm": 48, "550 nm": 53, "633 nm": 58, "650 nm": 57}, "permittivity_at_633_nm": {"ε1": -0.85, "ε2": 25}, "interband_ε2": {"0.5 eV": 37, "0.75 eV": 26, "1 eV": 20, "1.25 eV": 19, "1.5 eV": 23, "2 eV": 24, "3 eV": 12, "5 eV": 9.2}, "plasmonic_quality_−ε1/ε2_at_633_nm": 0.03, "colour_CIELAB": {"L*": 78, "a*": 1, "b*": 6, "C*": 6}, "sunlight_absorbed_by_an_opaque_piece_percent": 46, "daylight_through_a_10_nm_film_percent": 24, "width_of_hyperbolic_range_eV": 0.0, "absorption_of_a_small_sphere_in_water_um2_per_um3": {"400 to 700 nm": 16, "700 to 1350 nm": 5.3}, "mean_interband_ε2_from_800_to_2500_nm": 24}, "structure": {"cell": {"a": 6.982, "b": 4.246, "c": 10.37}, "sites": [["Y", "2a", 0, 0, 0], ["Y", "2b", 0.5, 0, 0.1392], ["Ir", "2a", 0, 0, 0.2801], ["Au", "2b", 0.5, 0, 0.8561], ["Al", "4c", 0.1891, 0, 0.7161], ["Al", "4c", 0.2983, 0, 0.4213]], "relaxed_in": "r²SCAN", "starting_structure": "a calculated one from the Open Quantum Materials Database"}, "ground_state": {"method": "r²SCAN", "program": "dft", "energy_above_hull_meV_per_atom": 50, "magnetic_order": "none"}, "notes_on_the_results": {"notes": ["The free electrons' plasma energy is 3.74 eV (2.6 along a, 4.9 along b and 3.4 along c). The plasmon is given for light polarised along b, where the crystal conducts best. That polarisation's ε₁ first rises through zero at 1.34 eV, but with an ε₂ of 17 that is too damped to count as a plasmon. The lowest zero that is sharp, or has little loss, is the plasmon at 15.29 eV.", "Up to 8 eV, the mean ε₂ of the transitions between bands has a local peak of 27 at 1.8 eV. For light polarised along b, the ε₂ of the transitions between bands is already over 1 at 0.3 eV, the lowest energy that is looked at, so no onset is given. A clear window, in which it stays under 1 just above the plasmon, is looked for only where the plasmon lies under 5 eV.", "At 633 nm, by axis, ε is −2.5 + 32i along a, −2.5 + 21i along b and 2.4 + 23i along c. Depending on the polarisation, it reflects 62% along a, 57% along b and 55% along c, a contrast of 8 points by the unrounded values.", "The absorption of a small sphere of it in water has no strong, clear peak between 0.5 and 5 eV, but rises to 56 μm² per μm³ by 5 eV. The sphere's plasmon needs ε₁ near −3.5 and a small ε₂.", "From 2.84 eV to 4.88 eV, ε₁ is negative for one polarisation and positive for another, and that is the widest of several such stretches. But to count as hyperbolic it has to be larger in size than ε₂ in both, and no such range is 0.05 eV wide. Within that stretch it comes nearest at 3.85 eV, where ε is −3.3 + 11i along a, 3.1 + 10i along b and −1.5 + 11i along c."]}, "run_times": {"this_property": ["r²SCAN single point with independent-particle optics (8 atoms, 480 k-points, 240-point k-mesh for the optics, 96 bands, k·p interpolation between the k-points): 89 s on 4 vCPUs (AMD EPYC)."]}}